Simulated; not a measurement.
{"formula": "BaLa2PtO5", "space_group": "P4/mbm", "property": "point defect", "of": {"defect": "Gd on La's site"}, "method": {"name": "HSE06 supercell at one k-point, with the atoms held where r²SCAN left them after a search in PBEsol, and corrected for its size, with the 4f electrons of Gd held in the core, as many as Gd³⁺ has", "program": "VASP 6.6.1, with our DFT code for the band gap and the permittivities, and pydefect 0.10.1 for the correction", "known_error": "This sort of defect wasn't checked systematically, but donors' levels deeper than 0.1 eV were 0.3 eV from measured ones on average, and anion vacancies' 0.5 eV; any level at which the 4f shell of Gd gains or loses an electron is missing, and so is any charge that needs one."}, "notes": ["Charges from +2 to −2 were calculated, in a supercell of 72 atoms whose images lie 11.4 Å apart. There, at one mean-value k-point, away from Γ, VASP relaxed 16 defect structures with PBEsol, and then, with r²SCAN, the best at each charge that the defect held. A relaxation stops, often at its first step in the second functional, once it is predicted to gain under 4 meV more in the first or 8 meV in the second, and that gain is counted. One that runs out of steps may have up to 50 meV left. The size correction (after Kumagai and Oba) uses a static permittivity of 27 to 31 by axis.", "An electron that might trap itself beside it wasn't sought.", "The remaining notes are on the crystal's structure and ground state.", "In our tests on compounds of Rh, Ir, Pd, Pt or Au with oxygen or a halogen, the gap in r²SCAN was typically 30 to 50% narrower than HSE06's, which may itself be too wide.", "With spin–orbit coupling a gap in r²SCAN is usually too narrow, so it needn't be nearer the real one than the gap without."], "caution": "Some of these results are doubtful; see the notes after them.", "values": {"stable_charges": null, "transition_levels": null}, "structure": {"cell": {"a": 6.908, "c": 5.945}, "sites": [["Ba", "2a", 0, 0, 0], ["La", "4h", 0.1753, 0.6753, 0.5], ["Pt", "2d", 0, 0.5, 0], ["O", "2b", 0, 0, 0.5], ["O", "8k", 0.3586, 0.8586, 0.2464]], "relaxed_in": "r²SCAN", "starting_structure": "a measured one from the Crystallography Open Database"}, "ground_state": {"method": "r²SCAN", "program": "our DFT code", "energy_above_hull_meV_per_atom": 0, "magnetic_order": "none"}, "notes_on_the_results": {"notes": ["VASP then ran HSE06 on four of the defect's structures and on the perfect cell, with the atoms held. Those are the states that were stable in r²SCAN or might become so, and the hybrid hasn't tested any other charge. The valence-band top is the perfect cell's highest level, moved by r²SCAN's step from its k-point to the true top, and the gap of 3.7 eV is HSE06's by our DFT code. These values leave out spin–orbit coupling, which narrows the ground state's gap by 0.14 eV.", "Its levels in HSE06 aren't settled, since the study in r²SCAN, with self-interaction taken out, traps a hole on it, and the hybrid binds it less than that study does, and by under 0.6 eV if at all, on a structure from that study.", "Counting from the valence-band top, the study from r²SCAN's energies, in the same gap, has (+1/0) at 0.37 eV; (0/−2) at 3.21 eV. That study's energy at a charge of +1 isn't plain r²SCAN's, whose self-interaction tends to spread a carrier. The trapped hole's energy is taken from its orbital, as calculated in the same structure without that carrier. Not all of that study's levels are settled.", "These further numbers aren't settled. By HSE06's own states, at +1, 0, −1 and −2, (+1/0) lies 0.18 eV above the valence-band top, and (0/−2) lies 0.41 eV below the conduction-band bottom."]}, "run_times": {"this_property": ["Our DFT code, r²SCAN single point (18 atoms, 36 k-points): 10 s on 4 vCPUs (AMD EPYC).", "Our DFT code, HSE06 single point with band energies (18 atoms, 36 k-points, bands at 4 k-points): 2.1 min on 16 vCPUs (AMD EPYC).", "Our DFT code, r²SCAN single point with band energies (18 atoms, 5×5×5 k-mesh, bands at 4 k-points): 15 s on 4 vCPUs (AMD EPYC).", "Our DFT code, r²SCAN DFPT Γ-point phonons, permittivity and Born charges with their ground state (18 atoms, 36 k-points, further k-points of its own for the field's response): 43 s on 16 vCPUs (AMD EPYC).", "pydefect, finite-size charge corrections, 25 runs: 2 to 4 s each on 4 vCPUs (AMD EPYC), summing to 59 s.", "Its runs, timed or not, include those on the perfect crystal, and the semilocal search for the defect's structures."]}}